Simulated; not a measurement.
{"material": "amorphous SiO₂/largely crystalline HfO₂ with an oxide layer of 50% W and 50% Yb, at 10.9×10¹⁴ cations/cm²", "family": "thinner and thicker dipole layers between amorphous silica and largely crystalline hafnia", "design": {"dopant": "Yb", "codopant": "W", "share": 50, "cations": 12}, "added_cations_1e14_per_cm2": {"W": 5.44, "Yb": 5.44}, "method": "Learned potentials made this structure. NEP89 quenched the two films, and PET-MAD relaxed them, and then, with every mass set to 25 u, melted the middle of the stack at 5000 K, held it at 3200 K for 4.5 ps, cooled it to 1400 K in 9 ps and then to 100 K, and relaxed it. r²SCAN in VASP at 420 eV (PAW, Γ point, dipole correction) then relaxed it for up to 12 steps, towards 0.12 eV/Å. Atoms tagged 0 stayed where the potentials put them, and those tagged 2 moved as one body. A threshold shift is the vacuum step of a blank, which is the same stack with a layer of HfO₂, less this stack's. The learned potential is poor for open 4f shells, so it melted Lu in place of Yb, and only the DFT relaxation tells the two apart. There Yb is trivalent, with its 4f electrons held in the core, so their levels are left out of the gap. Our DFT code has no PAW file of Eu, Gd or Yb with 4f in the core, so VASP calculated these cells. The undoped ones are our DFT code's. The blank's layer has as many cations as this one. What HSE06 adds to the blank is taken from a blank with eight. No cell was tested for whether bonds still join the silica to the hafnia.", "check_against_measurements": "At this dose the method failed its check. With La, Al and Y, mean shifts from the blank were 0.37 V off, where predicting no shift gives 0.29, though the three came out in the measured order. From the stack with no layer, which wasn't the check's zero, they were 0.20 V off. The measured values were interpolated or scaled from other doses, and the other elements and quantities are unchecked at this one. No measured shift was compared for W. No measured shift was compared for Yb.", "limits": "There is no silicon channel, gate metal or fixed charge, and the layer was put at the interface by hand. The potentials have no explicit long-range electrostatics. PET-MAD's energies favour large dipoles more than r²SCAN's do, so it probably exaggerates differences between layers. The slab's free faces can set its gap. The melt's height is fixed by an assumed volume for each oxide, which the added thickness mostly repeats.", "note": "This is one small glass. Its step scatters from glass to glass by 0.6 to 1.2 V, depending on the layer, so only the mean of many is a prediction. A state's shares are of its weight inside VASP's PAW spheres, and another division would give other shares.", "zero_of_the_shifts": "The blank only adds HfO₂ to HfO₂, which should shift nothing, yet its vacuum step lies 0.41 ± 0.05 V from that of the stack with no layer, for an unknown cause. So the zero of these shifts is unsure by about that much, and those from the blank were mostly more negative than the measured ones. This layer's mean shift is negative from the blank and positive from the stack with no layer, so the calculation doesn't show which way it moves a threshold.", "threshold_shift_of_all_cells_V": {"mean": -0.281, "standard_error": 0.092, "cells": 128, "mean_from_the_stack_with_no_layer": 0.129}, "r2SCAN": {"vacuum_step_hafnia_less_silica_eV": -0.978, "slab_gap_eV": 3.196, "highest_filled_state_shares": {"Si": 0.0, "O": 0.95, "Hf": 0.05, "W": 0.0, "Yb": 0.0}, "lowest_empty_state_shares": {"Si": 0.01, "O": 0.2, "Hf": 0.0, "W": 0.72, "Yb": 0.08}, "threshold_shift_V": -1.25, "largest_force_left_eV_per_angstrom": 0.298, "dopants": {"W": {"effective_coordination_number": 4.66, "oxygen_bond_angstrom": 1.854, "share_of_its_oxygens_on_Si": 0.19, "share_of_its_oxygens_on_Hf": 0.19}, "Yb": {"effective_coordination_number": 5.48, "oxygen_bond_angstrom": 2.22, "share_of_its_oxygens_on_Si": 0.19, "share_of_its_oxygens_on_Hf": 0.27}}, "Si_O_Si_bridges": 44, "oxygens_on_one_Si": 8, "O_O_bonds": 0}, "structure_from_the_learned_potentials": {"cell_angstrom": [10.5, 10.5, 32.0], "elements": "Si O O O O O O Si O Si O O Si O Si Si O O O O O O O Si O Si Si Si O Si O O Si O Si O O O Si Si O O O O O O Si Si O O O O O O Si Si O O O O O Si Si O O O O Si O Si O Si O Hf Hf O Hf Hf Hf O O Hf Hf O O Hf Hf O Hf O O O O O O O Hf O Hf Hf O O O Hf O O O O O O Hf O O Hf O O O Hf O O O Hf O O O Hf O Hf O O O O O O O Hf Hf O Hf Hf O O O O W O O O Yb O W O O O Yb O O Yb W O O O O O Yb O O O O O O O O Yb O Yb W W O O O O W", "tags": "000101010101000101100110101010011100000101101001111000110010110010111110122221212221221211212122211112212211221111111222222112211121212112212111111111111111111111111111111111111111111", "positions_angstrom": [[4.192, 7.309, 6.464], [10.113, 2.678, 7.14], [5.676, 0.878, 5.342], [4.206, 4.608, 12.385], [7.445, 2.252, 6.847], [3.507, 7.233, 12.245], [2.158, 2.069, 6.618], [6.013, 9.391, 11.421], [2.629, 6.923, 6.236], [0.928, 2.876, 14.345], [1.363, 6.406, 8.564], [2.286, 5.409, 10.807], [7.486, 5.762, 8.798], [6.693, 7.176, 8.685], [5.198, 10.013, 6.161], [8.229, 0.346, 9.996], [8.448, 8.192, 6.597], [7.67, 5.203, 10.279], [9.204, 8.585, 13.316], [10.499, 6.681, 6.197], [5.989, 3.708, 5.474], [3.305, 2.608, 11.017], [1.436, 7.876, 10.76], [3.377, 1.341, 7.414], [0.861, 1.807, 15.498], [1.363, 6.176, 6.937], [10.067, 2.182, 11.561], [5.959, 2.256, 6.224], [5.191, 10.095, 12.639], [1.162, 3.162, 7.3], [6.44, 9.789, 7.182], [8.497, 6.038, 12.576], [1.164, 6.385, 10.141], [9.208, 0.763, 11.313], [8.837, 1.728, 7.444], [5.156, 6.067, 6.104], [8.263, 9.516, 9.0], [6.666, 4.734, 7.844], [5.213, 7.354, 9.302], [8.951, 5.186, 11.271], [4.788, 8.552, 5.558], [4.723, 2.129, 13.231], [4.772, 6.076, 10.204], [4.737, 2.256, 7.324], [6.794, 0.129, 10.678], [1.644, 3.34, 8.856], [6.424, 5.077, 6.25], [5.746, 0.892, 13.51], [6.447, 2.711, 16.799], [2.267, 3.122, 13.458], [9.326, 3.601, 11.414], [8.926, 6.031, 8.115], [8.643, 1.626, 9.052], [3.774, 10.405, 6.83], [3.621, 3.092, 12.554], [8.009, 7.52, 13.091], [4.245, 7.67, 8.061], [7.83, 5.786, 5.749], [5.14, 8.66, 10.276], [1.404, 4.589, 6.613], [1.678, 9.218, 13.16], [1.987, 7.854, 12.296], [8.938, 6.659, 6.604], [8.978, 0.225, 6.832], [7.476, 9.449, 16.836], [2.813, 1.052, 8.911], [10.206, 5.888, 10.572], [2.212, 2.219, 9.9], [0.882, 1.848, 10.73], [3.734, 5.823, 11.435], [7.012, 8.24, 12.014], [8.029, 9.513, 7.39], [6.042, 6.997, 21.063], [9.521, 1.383, 26.232], [4.273, 9.217, 25.13], [0.774, 7.778, 26.655], [6.022, 1.382, 26.232], [0.632, 2.9, 21.429], [9.521, 6.633, 26.23], [10.296, 9.718, 15.257], [2.523, 8.1, 24.838], [7.771, 9.22, 25.134], [2.522, 6.629, 26.228], [4.222, 4.179, 22.937], [0.769, 5.337, 26.597], [0.772, 3.966, 25.129], [9.532, 5.634, 22.538], [7.767, 5.339, 26.604], [2.423, 0.298, 22.519], [4.329, 9.492, 22.974], [7.773, 2.532, 26.658], [0.707, 9.479, 22.921], [6.022, 2.852, 24.842], [2.534, 6.815, 20.968], [7.773, 7.781, 26.658], [4.271, 7.778, 26.656], [7.771, 3.969, 25.132], [0.73, 1.549, 22.937], [7.759, 8.148, 21.309], [5.963, 0.334, 22.421], [7.766, 9.486, 22.919], [2.522, 2.85, 24.837], [4.27, 2.528, 26.656], [4.221, 8.082, 21.306], [7.767, 0.09, 26.606], [9.51, 0.13, 24.647], [6.045, 4.224, 21.21], [4.228, 6.692, 22.825], [0.774, 2.528, 26.656], [2.518, 0.125, 24.646], [2.528, 5.482, 22.506], [7.817, 6.741, 22.814], [0.279, 0.382, 18.416], [4.356, 3.05, 21.031], [9.452, 1.778, 21.021], [8.165, 1.281, 18.058], [7.643, 1.477, 22.714], [0.773, 9.216, 25.13], [9.521, 8.104, 24.842], [6.017, 0.129, 24.646], [0.769, 0.087, 26.599], [4.272, 3.967, 25.129], [2.519, 5.375, 24.645], [9.56, 4.3, 20.94], [9.812, 4.274, 17.529], [6.022, 6.63, 26.231], [6.016, 5.378, 24.644], [6.002, 5.645, 22.593], [0.733, 4.224, 22.993], [0.756, 6.719, 22.724], [4.272, 0.087, 26.602], [3.693, 1.541, 19.648], [6.023, 8.103, 24.843], [4.187, 1.468, 22.322], [9.51, 5.379, 24.645], [7.814, 3.007, 21.34], [9.486, 0.326, 22.486], [9.522, 2.854, 24.842], [2.522, 1.38, 26.229], [0.863, 8.116, 21.218], [4.272, 5.336, 26.601], [7.286, 1.09, 13.177], [7.871, 4.212, 22.996], [6.02, 9.52, 20.878], [6.15, 6.691, 15.972], [2.551, 9.353, 21.144], [4.226, 8.074, 19.269], [0.438, 4.301, 15.045], [9.118, 0.282, 13.696], [7.148, 5.997, 17.271], [2.148, 0.99, 18.87], [1.533, 1.157, 20.702], [7.765, 8.077, 19.214], [2.821, 10.154, 17.87], [8.587, 5.695, 18.972], [6.243, 1.795, 20.536], [9.843, 6.811, 17.693], [10.126, 2.023, 17.199], [6.309, 2.534, 18.577], [9.527, 9.448, 20.886], [5.119, 5.454, 15.434], [5.829, 0.57, 15.149], [9.437, 6.869, 20.814], [8.551, 1.268, 15.571], [2.646, 7.985, 17.898], [10.376, 2.123, 13.182], [7.152, 7.269, 14.488], [1.945, 8.176, 15.782], [5.783, 0.661, 18.055], [2.46, 3.889, 21.044], [1.068, 6.898, 13.23], [4.925, 3.56, 18.948], [5.083, 7.914, 16.762], [9.621, 9.084, 18.596], [0.956, 8.239, 19.17], [5.94, 9.046, 18.609], [7.12, 0.677, 16.53], [0.664, 8.297, 14.592], [1.794, 5.866, 17.117], [7.662, 3.618, 19.222], [1.679, 2.498, 18.075], [10.131, 6.836, 15.247], [0.185, 5.569, 16.523]]}, "structure_after_r2SCAN": {"cell_angstrom": [10.5, 10.5, 32.0], "elements": "Si O O O O O O Si O Si O O Si O Si Si O O O O O O O Si O Si Si Si O Si O O Si O Si O O O Si Si O O O O O O Si Si O O O O O O Si Si O O O O O Si Si O O O O Si O Si O Si O Hf Hf O Hf Hf Hf O O Hf Hf O O Hf Hf O Hf O O O O O O O Hf O Hf Hf O O O Hf O O O O O O Hf O O Hf O O O Hf O O O Hf O O O Hf O Hf O O O O O O O Hf Hf O Hf Hf O O O O W O O O Yb O W O O O Yb O O Yb W O O O O O Yb O O O O O O O O Yb O Yb W W O O O O W", "tags": "000101010101000101100110101010011100000101101001111000110010110010111110122221212221221211212122211112212211221111111222222112211121212112212111111111111111111111111111111111111111111", "positions_angstrom": [[4.192, 7.309, 6.464], [10.113, 2.678, 7.14], [5.676, 0.878, 5.342], [4.21, 4.472, 12.38], [7.445, 2.252, 6.847], [3.473, 7.089, 12.3], [2.158, 2.069, 6.618], [6.08, 9.338, 11.386], [2.629, 6.923, 6.236], [0.997, 2.486, 14.307], [1.363, 6.406, 8.564], [2.333, 5.301, 10.759], [7.486, 5.762, 8.798], [6.693, 7.176, 8.685], [5.198, 10.013, 6.161], [8.224, 0.331, 9.987], [8.448, 8.192, 6.597], [7.68, 5.126, 10.239], [9.232, 8.361, 13.387], [10.499, 6.681, 6.197], [5.989, 3.708, 5.474], [3.294, 2.504, 11.05], [1.381, 7.731, 10.836], [3.377, 1.341, 7.414], [0.668, 1.272, 15.291], [1.363, 6.176, 6.937], [10.042, 2.053, 11.512], [5.959, 2.256, 6.224], [5.274, 9.958, 12.643], [1.162, 3.162, 7.3], [6.44, 9.789, 7.182], [8.506, 5.908, 12.521], [1.174, 6.263, 10.139], [9.244, 0.622, 11.262], [8.837, 1.728, 7.444], [5.156, 6.067, 6.104], [8.263, 9.516, 9.0], [6.666, 4.734, 7.844], [5.213, 7.354, 9.302], [8.952, 5.036, 11.236], [4.788, 8.552, 5.558], [4.95, 2.002, 13.148], [4.792, 6.066, 10.219], [4.737, 2.256, 7.324], [6.774, 0.136, 10.647], [1.644, 3.34, 8.856], [6.424, 5.077, 6.25], [5.908, 0.711, 13.506], [6.258, 2.27, 16.78], [2.427, 2.752, 13.576], [9.239, 3.443, 11.422], [8.926, 6.031, 8.115], [8.643, 1.626, 9.052], [3.774, 10.405, 6.83], [3.73, 2.916, 12.583], [7.999, 7.381, 13.025], [4.245, 7.67, 8.061], [7.83, 5.786, 5.749], [5.14, 8.649, 10.272], [1.404, 4.589, 6.613], [1.538, 8.939, 13.321], [1.929, 7.65, 12.373], [8.938, 6.659, 6.604], [8.978, 0.225, 6.832], [7.458, 9.006, 16.914], [2.813, 1.052, 8.911], [10.246, 5.657, 10.529], [2.21, 2.204, 9.901], [0.853, 1.802, 10.653], [3.757, 5.715, 11.441], [7.119, 8.171, 11.893], [8.029, 9.513, 7.39], [5.793, 6.315, 21.019], [9.251, 0.651, 26.138], [4.004, 8.484, 25.037], [0.505, 7.045, 26.561], [5.752, 0.649, 26.138], [0.378, 2.194, 21.392], [9.251, 5.9, 26.137], [10.226, 9.216, 15.506], [2.253, 7.368, 24.744], [7.501, 8.487, 25.04], [2.253, 5.897, 26.134], [3.911, 3.458, 22.883], [0.499, 4.605, 26.504], [0.502, 3.234, 25.035], [9.275, 4.919, 22.459], [7.497, 4.607, 26.51], [2.158, -0.403, 22.44], [4.087, 8.754, 22.896], [7.503, 1.799, 26.564], [0.441, 8.766, 22.83], [5.753, 2.12, 24.749], [2.276, 6.14, 20.875], [7.504, 7.049, 26.565], [4.002, 7.046, 26.563], [7.501, 3.237, 25.038], [0.474, 0.821, 22.874], [7.505, 7.452, 21.245], [5.7, -0.391, 22.387], [7.508, 8.77, 22.856], [2.252, 2.117, 24.743], [4.0, 1.796, 26.563], [3.963, 7.374, 21.233], [7.498, -0.642, 26.513], [9.24, -0.602, 24.553], [5.755, 3.486, 21.239], [3.957, 5.965, 22.728], [0.505, 1.796, 26.562], [2.248, -0.607, 24.552], [2.257, 4.782, 22.424], [7.567, 6.031, 22.732], [0.04, -0.17, 18.38], [4.068, 2.364, 20.991], [9.202, 1.082, 20.992], [8.008, 0.937, 18.072], [7.349, 0.77, 22.591], [0.503, 8.484, 25.036], [9.251, 7.372, 24.749], [5.748, -0.603, 24.553], [0.499, -0.645, 26.506], [4.002, 3.235, 25.036], [2.249, 4.643, 24.551], [9.335, 3.579, 20.89], [9.626, 3.724, 17.449], [5.753, 5.897, 26.137], [5.746, 4.646, 24.551], [5.745, 4.957, 22.532], [0.472, 3.513, 22.933], [0.497, 6.001, 22.622], [4.003, -0.646, 26.508], [3.489, 0.877, 19.583], [5.753, 7.37, 24.749], [3.949, 0.736, 22.225], [9.24, 4.647, 24.552], [7.575, 2.335, 21.25], [9.211, -0.376, 22.416], [9.252, 2.122, 24.749], [2.252, 0.648, 26.136], [0.603, 7.429, 21.152], [4.002, 4.604, 26.507], [7.48, 0.798, 13.236], [7.634, 3.498, 22.913], [5.81, 8.862, 20.812], [6.09, 6.298, 15.774], [2.303, 8.657, 21.086], [4.069, 7.436, 19.216], [0.485, 3.845, 15.073], [9.38, 0.064, 13.844], [7.088, 5.45, 17.0], [1.938, 0.344, 18.794], [1.327, 0.495, 20.646], [7.514, 7.41, 19.14], [2.602, 9.472, 17.839], [8.3, 5.181, 18.842], [6.023, 1.185, 20.36], [9.678, 6.284, 17.675], [10.007, 1.498, 17.131], [6.012, 2.068, 18.55], [9.249, 8.776, 20.816], [5.026, 5.126, 15.123], [5.851, 0.254, 15.105], [9.172, 6.185, 20.748], [8.515, 0.827, 15.627], [2.426, 7.308, 17.953], [10.444, 1.96, 13.09], [7.056, 7.079, 14.35], [1.872, 7.564, 15.818], [5.609, 0.141, 17.95], [2.184, 3.203, 20.99], [1.037, 6.581, 13.215], [4.571, 3.026, 18.928], [5.052, 7.458, 16.686], [9.382, 8.492, 18.514], [0.707, 7.664, 19.136], [5.726, 8.522, 18.562], [7.041, 0.236, 16.573], [0.55, 7.837, 14.678], [1.644, 5.264, 17.24], [7.325, 3.215, 19.22], [1.55, 1.86, 17.926], [10.021, 6.32, 15.22], [0.05, 5.053, 16.532]]}, "run_times": ["melt and quench of 2 cells with the learned potential PET-MAD, 64 runs (183 atoms): 2,363 to 5,221 s each on 4 vCPUs (AMD EPYC, Intel Xeon).", "r²SCAN relaxation in VASP, 128 runs (183 atoms): 1,918 to 6,652 s each on 16 vCPUs (AMD EPYC, Intel Xeon).", "HSE06 single point in VASP, 4 runs (183 atoms): 1,917 to 3,871 s each on 16 vCPUs (AMD EPYC)."]}